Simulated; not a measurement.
{"formula": "Cs2La4Cu4S9", "space_group": "C2/m", "property": "refractive index and optical absorption", "method": {"name": "r²SCAN+rVV10 by independent particles, moved to HSE06's gap, without excitons, local fields, phonons or spin–orbit coupling", "program": "dft", "known_error": "In our tests on 54 crystals with direct gaps over 1.2 eV, it missed the refractive index measured below the gap by 3% on average, while Abbe numbers were about a quarter too high, and absorption near the edge was often only half the measured."}, "notes": ["r²SCAN+rVV10 misplaces the f levels of La, so the transitions from or to them are unreliable.", "The onsets share the error of HSE06's gap. In our tests on 80 compounds of Cu or Ag, HSE06 missed the measured gap by 0.35 eV on average, and was usually too narrow.", "Coordinates of k are in the reciprocal axes of the conventional cell.", "The remaining notes are on the crystal's structure and ground state.", "r²SCAN+rVV10 puts Cu's and Ag's filled d levels too high, so such a compound's gap is typically 0.6 to 1.1 eV too narrow, and can close."], "caution": "Some of these results are doubtful; see the notes after them.", "structure": {"cell": {"a": 14.321, "b": 4.096, "c": 16.899, "beta": 107.01}, "sites": [["Cs", "4i", 0.0297, 0, 0.7617], ["La", "4i", 0.2279, 0, 0.6018], ["La", "4i", 0.3475, 0, 0.9478], ["Cu", "4i", 0.2277, 0, 0.2082], ["Cu", "4i", 0.4287, 0, 0.5359], ["S", "2a", 0, 0, 0], ["S", "4i", 0.1385, 0, 0.4282], ["S", "4i", 0.2961, 0, 0.1], ["S", "4i", 0.3345, 0, 0.7758], ["S", "4i", 0.4048, 0, 0.3887]], "relaxed_in": "r²SCAN+rVV10", "starting_structure": "a calculated one from the Open Quantum Materials Database"}, "values": {"refractive_index_at_long_wavelengths": 2.46, "electronic_permittivity": 6.06, "refractive_index_at_589_nm": 2.69, "refractive_index_at_589_nm_by_polarisation": {"at 28° from a": 2.61, "along b": 2.69, "at 45° from c": 2.75}, "birefringence_at_long_wavelengths": 0.058, "birefringence_at_589_nm": 0.137, "abbe_number": null, "onset_of_direct_absorption_at_1_per_μm_eV": 2.68, "onset_above_band_gap_eV": 1.31, "onset_of_direct_absorption_at_10_per_μm_eV": 2.77, "direct_absorption_at_589_nm_per_μm": 0.16, "efficiency_of_an_ideal_solar_cell_0.5_μm_thick_by_direct_absorption_percent": 7.4}, "ground_state": {"method": "r²SCAN+rVV10", "program": "dft", "energy_above_hull_meV_per_atom": 32, "magnetic_order": "none"}, "notes_on_the_results": {"notes": ["Every transition is moved up by 0.68 eV, which makes the least direct gap 1.51 eV, as in HSE06. The band gap in HSE06 is 1.37 eV, and without phonons nothing is absorbed between the two.", "The transition across r²SCAN+rVV10's least direct gap, at the zone-boundary point k = (1, 0, −0.5), is forbidden or nearly so: its Kane energy 2|p|²/m is under 0.01 eV. The first transition at that point whose mean Kane energy is 1 eV or more lies 1.83 eV higher.", "Direct absorption that is under 1 per μm, but can still matter in a thick piece, begins at the least direct gap of 1.51 eV.", "Some polarisation reaches 1 per μm at 2.64 eV, and at 2.76 eV all of them do, a spread of 0.12 eV. The first polarisation lies at 50° from a and the last along b, 90° apart.", "Up to 9 eV, the mean ε₂, smoothed by 0.1 eV, has peaks of 6.2 at 4.0 eV and 6.4 at 8.4 eV.", "Light of 589 nm lies above the direct gap, so the index there is the real part of a complex one, which we haven't tested and which can change fast with the wavelength. The mean index rises by 0.2766 from 656 to 486 nm, for an Abbe number of 6.1, which doesn't count, since the crystal absorbs at or near those wavelengths.", "Sunlight (AM1.5G) offers 33.9 mA/cm² above the band gap of 1.37 eV, of which a film 500 nm thick on a mirror, with no reflection at its front, absorbs 7.7 by direct transitions. With only the radiative loss of a perfect absorber with that gap, a film's efficiency would be 7.4%."]}, "run_times": {"this_property": ["HSE06 single point with band energies (19 atoms, 40 k-points, bands at 4 k-points): 66 s on 32 vCPUs (Intel Xeon).", "r²SCAN+rVV10 single point with independent-particle optics (19 atoms, 80 k-points, 40-point k-mesh for the optics, 231 bands, k·p interpolation between the k-points): 2.1 min on 16 vCPUs (Intel Xeon).", "r²SCAN+rVV10 single point with independent-particle optics (19 atoms, 80 k-points, 1 k-point for the optics, 77 empty bands): 52 s on 16 vCPUs (Intel Xeon).", "Together these used 83 vCPU-minutes."]}}